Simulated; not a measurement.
{"material": "amorphous Si₇₃La₂₇ oxynitride with 73% N", "family": "silicate glasses and oxynitrides", "design": {"base": "Si", "second": "La", "second_percent": 27, "third": null, "third_percent": 0, "fourth": null, "fourth_percent": 0, "nitrogen": 73}, "nominal_atomic_percent": {"La": 11.41, "N": 42.15, "O": 15.59, "Si": 30.85}, "method": "One cell of this glass, which learned potentials quenched from the melt and DFT then relaxed. One cell's values scatter about the glass's. Springs kept the hot anions from pairing. So fast a quench leaves more disorder than a real glass has, and the composition may really crystallise or unmix. VASP then calculated the cells in r²SCAN+rVV10 at one k-point, without spin. A cell counts as relaxed if no force is over 0.15 eV/Å. A learned potential proposes how the ions follow a strain or a field, and directions in which it slides are pinned. That can leave one cell's modulus a fifth too high. The moduli are Voigt's averages, an upper bound. Neighbours are counted within 1.32 times the cation's usual distance to its three nearest anions, and their means are over the cations. The mean bond length averages each kind of bond's median. The formation energy is from the elements' crystals and molecules, whose runs had their own cutoff and k-meshes, with no correction. The electrons' responses are plain r²SCAN's. The spectrum is of independent electrons on a finer mesh, with the empty bands raised by HSE06's shift. Tauc's line is fitted where α is 30,000 to 200,000 per cm, and no gap is given where it ends well below the cells' lowest transitions. The index is at 633 nm, from ε∞ in a finite field, with that spectrum's dispersion.", "check_against_measurements": {"summary": "Against measurements on dense films and bulk glasses of oxides and oxynitrides, this method's mean error, and its root-mean-square error in a change, were: density 1% low and 5% (45 cases); Young's modulus 18% low and 21% (29 cases); index 1% high and 3% (34 cases); dielectric constant κ 3% low and 37% (76 cases); Tauc gap 13% low and 23% (31 cases, and 1 with no value). Over amorphous materials of all sorts, they were 1% high and 2% for 50 bond lengths, and 1% high and 13% for 53 coordination numbers. No formation energy or thermal conductivity was compared.", "properties": {"density": {"bar": "met", "least_change_taken_as_resolved": "12%"}, "Young's modulus": {"bar": "missed, with an error in a change of 21% (23% among films), against a bar of 11% and 64% for predicting no change", "least_change_taken_as_resolved": "26%"}, "refractive index": {"bar": "missed, with an error in a change of 4.1% among films, against a bar of 3.5% and 19% for predicting no change", "least_change_taken_as_resolved": "7%"}, "dielectric constant κ": {"bar": "missed, with an error in a change of 37% (45% among films), against a bar of 15% and 90% for predicting no change", "least_change_taken_as_resolved": "45%"}, "Tauc gap": {"bar": "missed, with an error in a change of 23%, against a bar of 9% and 39% for predicting no change", "least_change_taken_as_resolved": "26%"}, "mean bond length": {"bar": "missed, with an error in a change of 2.7% among films, against a bar of 2% and 22% for predicting no change", "least_change_taken_as_resolved": "4%"}, "mean coordination number": {"bar": "missed, with an error in a change of 13% (15% among films), against a bar of 10% and 69% for predicting no change", "least_change_taken_as_resolved": "17%"}}}, "atoms_in_the_cell": {"La": 11, "N": 41, "O": 15, "Si": 30}, "density_g_per_cm3": 4.224, "youngs_modulus_gpa": 136.141, "mean_coordination": 4.683, "mean_bond_length_angstrom": 2.063, "formation_energy_ev_per_atom": -1.778, "static_dielectric_constant": 13.74, "refractive_index": 2.094, "tauc_gap_ev": 4.2, "bulk_modulus_gpa": 115.485, "shear_modulus_gpa": 52.22, "electronic_dielectric_constant": 4.229, "hse06_gap_between_levels_at_gamma_ev": 3.761, "failures": [], "structure_from_the_learned_potential": {"cubic_cell_side_angstrom": 10.765, "positions_angstrom": {"La": [[6.015, 1.05, 0.674], [9.256, 2.569, 0.143], [7.494, 2.374, 7.765], [3.975, 6.369, 8.083], [8.345, 5.689, 3.653], [2.066, 5.76, 4.421], [7.644, 1.877, 3.743], [2.374, 10.126, 10.528], [1.95, 9.195, 6.467], [7.602, 5.876, 7.213], [0.671, 2.629, 7.685]], "N": [[0.161, 7.124, 3.364], [4.176, 3.574, 4.339], [8.066, 8.57, 7.618], [6.946, 4.657, 5.121], [4.013, 9.931, 2.592], [4.952, 5.668, 0.907], [0.034, 1.05, 3.985], [2.244, 5.542, 0.588], [5.91, 10.337, 7.512], [0.657, 8.872, 8.688], [0.862, 7.931, 0.54], [7.627, 4.877, 10.228], [1.707, 6.67, 6.731], [4.218, 5.828, 5.463], [3.541, 3.309, 1.413], [3.209, 8.152, 4.745], [1.681, 1.127, 1.664], [7.464, 9.454, 10.674], [6.947, 10.086, 2.553], [3.049, 2.804, 6.88], [5.247, 1.585, 2.943], [5.668, 7.715, 6.406], [1.353, 9.603, 3.284], [2.78, 1.096, 4.371], [9.418, 1.993, 5.764], [0.891, 3.384, 0.109], [1.23, 3.401, 4.962], [10.042, 9.429, 5.157], [0.595, 5.978, 9.248], [4.832, 10.254, 10.087], [5.571, 7.555, 3.459], [3.128, 7.43, 2.147], [10.099, 5.757, 0.926], [6.381, 3.719, 2.009], [5.459, 4.144, 7.256], [5.2, 10.192, 4.701], [5.904, 7.826, 9.051], [3.791, 4.214, 9.4], [9.484, 8.766, 2.129], [9.191, 7.538, 9.911], [0.33, 0.28, 6.976]], "O": [[3.165, 10.407, 8.091], [9.501, 2.973, 8.709], [3.156, 7.807, 10.084], [7.338, 1.91, 9.933], [4.829, 1.771, 8.651], [0.793, 0.774, 9.496], [9.961, 5.322, 6.956], [5.429, 8.244, 1.022], [8.696, 0.678, 1.409], [9.549, 3.529, 3.486], [7.666, 10.069, 5.493], [8.402, 7.299, 5.368], [6.441, 1.563, 5.763], [7.539, 6.336, 1.407], [9.27, 10.392, 9.098]], "Si": [[0.49, 5.996, 7.554], [10.57, 8.813, 3.592], [4.64, 0.134, 8.516], [10.23, 0.448, 5.524], [4.735, 7.368, 5.04], [4.817, 3.183, 2.726], [3.683, 4.636, 0.257], [2.424, 7.2, 0.612], [5.829, 8.869, 10.37], [8.593, 8.789, 5.925], [8.237, 9.853, 1.515], [5.282, 4.478, 5.518], [6.221, 10.747, 5.884], [0.733, 5.07, 0.006], [4.223, 3.229, 8.042], [4.25, 0.486, 3.719], [5.65, 9.318, 3.218], [10.491, 7.342, 1.724], [1.484, 0.578, 3.255], [1.995, 2.63, 1.119], [6.565, 4.986, 0.859], [0.036, 10.458, 8.542], [6.281, 8.638, 7.622], [8.429, 8.993, 9.306], [8.598, 6.145, 0.076], [2.886, 8.785, 3.218], [2.833, 2.699, 5.188], [4.823, 7.072, 1.935], [10.506, 2.698, 4.521], [0.162, 7.643, 9.714]]}}, "structure_relaxed_by_dft": {"cubic_cell_side_angstrom": 10.778, "positions_angstrom": {"La": [[6.113, 1.128, 0.653], [9.68, 1.894, 10.687], [7.536, 2.526, 7.791], [3.998, 6.365, 8.094], [8.322, 5.686, 3.648], [2.069, 5.755, 4.474], [7.672, 1.822, 3.739], [2.427, 10.105, 10.59], [2.023, 9.19, 6.496], [7.589, 5.953, 7.247], [0.72, 2.672, 7.561]], "N": [[0.184, 7.12, 3.386], [4.184, 3.6, 4.33], [8.057, 8.623, 7.625], [6.945, 4.689, 5.15], [4.003, 9.942, 2.606], [4.914, 5.686, 0.882], [0.04, 1.052, 3.992], [2.198, 5.534, 0.592], [5.885, 10.389, 7.525], [0.68, 8.854, 8.701], [0.852, 7.941, 0.554], [7.522, 5.008, 10.108], [1.74, 6.664, 6.766], [4.232, 5.839, 5.505], [3.531, 3.303, 1.416], [3.2, 8.143, 4.744], [1.638, 1.104, 1.636], [7.482, 9.477, 10.708], [6.937, 10.065, 2.598], [3.097, 2.8, 6.851], [5.275, 1.604, 2.929], [5.636, 7.776, 6.42], [1.343, 9.611, 3.294], [2.789, 1.124, 4.319], [9.444, 1.984, 5.779], [0.847, 3.384, 0.187], [1.237, 3.387, 4.972], [10.032, 9.44, 5.161], [0.549, 5.977, 9.273], [4.851, 10.314, 10.143], [5.547, 7.549, 3.467], [3.119, 7.443, 2.136], [10.07, 5.785, 0.924], [6.361, 3.741, 1.961], [5.456, 4.173, 7.277], [5.202, 10.244, 4.715], [5.891, 7.898, 9.064], [3.731, 4.209, 9.402], [9.474, 8.718, 2.157], [9.191, 7.559, 9.92], [0.365, 0.254, 6.966]], "O": [[3.168, 10.476, 8.149], [9.621, 2.949, 8.654], [3.15, 7.804, 10.099], [7.499, 1.85, 9.918], [4.856, 1.814, 8.706], [0.805, 0.748, 9.51], [9.947, 5.397, 6.937], [5.437, 8.258, 1.029], [8.72, 0.597, 1.545], [9.543, 3.55, 3.529], [7.674, 10.153, 5.533], [8.339, 7.358, 5.342], [6.446, 1.627, 5.794], [7.53, 6.318, 1.402], [9.336, 10.396, 9.137]], "Si": [[0.473, 6.04, 7.575], [10.575, 8.801, 3.611], [4.658, 0.178, 8.568], [10.251, 0.433, 5.529], [4.73, 7.371, 5.054], [4.833, 3.205, 2.711], [3.639, 4.64, 0.253], [2.402, 7.187, 0.612], [5.838, 8.914, 10.403], [8.573, 8.834, 5.924], [8.214, 9.792, 1.574], [5.285, 4.489, 5.535], [6.213, 0.045, 5.909], [0.668, 5.058, 0.025], [4.227, 3.245, 8.053], [4.267, 0.506, 3.698], [5.627, 9.314, 3.242], [10.496, 7.322, 1.742], [1.479, 0.572, 3.246], [1.98, 2.633, 1.154], [6.542, 5.008, 0.794], [0.087, 10.431, 8.515], [6.263, 8.695, 7.632], [8.434, 9.004, 9.324], [8.575, 6.151, 0.041], [2.869, 8.784, 3.219], [2.857, 2.703, 5.16], [4.81, 7.08, 1.924], [10.512, 2.698, 4.526], [0.152, 7.649, 9.746]]}}, "run_times": ["melt and quench on the learned potential PET-MAD-S 1.6 (with VASP's single points, to correct its pressure), 6 runs (97 to 102 atoms): 4,301 to 6,828 s each on 4 vCPUs (AMD EPYC, Intel Xeon).", "r²SCAN+rVV10 relaxation in VASP, 6 runs (97 to 102 atoms): 386 to 1,906 s each on 16 vCPUs (AMD EPYC).", "r²SCAN response to a field in VASP, 4 runs (97 atoms): 1,183 to 2,634 s each on 16 vCPUs (AMD EPYC, Intel Xeon).", "r²SCAN+rVV10 force constants in VASP, 4 runs (97 atoms): 827 to 1,343 s each on 16 vCPUs (AMD EPYC).", "r²SCAN+rVV10 elastic constants in VASP, 6 runs (97 to 102 atoms): 860 to 2,378 s each on 16 vCPUs (AMD EPYC, Intel Xeon).", "HSE06 levels in VASP, 4 runs (97 atoms): 219 to 263 s each on 16 vCPUs (AMD EPYC).", "r²SCAN optical spectrum in VASP, 4 runs (97 atoms): 861 to 1,294 s each on 16 vCPUs (AMD EPYC)."]}